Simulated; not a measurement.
{"formula": "Ba6IrPtAg2", "space_group": "R3", "property": "plasma frequency and Fermi velocity", "method": {"name": "r²SCAN", "program": "The DFT code and BoltzTraP2 26.3.1", "known_error": "In our tests on 28 metals, its plasma frequencies missed the measured ones by 13% in the median and were mostly too high, most of all in the magnets Fe and FeSn, at 1.7 and 2.6 times the measured."}, "notes": ["BoltzTraP2 interpolated the bands from 294 irreducible k-points. The sums over the Fermi surface are at 300 K, without spin–orbit coupling. The plasma frequency is Drude's, unscreened. All electrons are taken to have one mean free path λ, which isn't calculated. Correlations that make electrons heavier are left out."], "values": {"plasma_frequency_eV": 2.05, "rms_fermi_velocity_1e5_m_per_s": 2.96, "resistivity_times_mean_free_path_1e-16_ohm_m2": 37.8, "lowest_plasma_frequency_eV": 2.03, "highest_plasma_frequency_eV": 2.1, "resistivity_times_mean_free_path_along_best_axis_1e-16_ohm_m2": 36.6, "resistivity_times_mean_free_path_along_worst_axis_1e-16_ohm_m2": 38.4}, "structure": {"cell": {"a": 8.18, "c": 21.671}, "sites": [["Ba", "9b", 0.0002, 0.3887, 0], ["Ba", "9b", 0.0125, 0.6174, 0.4972], ["Ir", "3a", 0, 0, 0.744], ["Pt", "3a", 0, 0, 0.2446], ["Ag", "3a", 0, 0, 0.445], ["Ag", "3a", 0, 0, 0.946]], "relaxed_in": "r²SCAN", "starting_structure": "a calculated one from the Alexandria database"}, "ground_state": {"method": "r²SCAN", "program": "dft", "energy_above_hull_meV_per_atom": 80, "magnetic_order": "none"}, "notes_on_the_results": {"notes": ["The plasma frequency is 2.03 eV in the ab plane and 2.10 along c, with a root mean square of 2.05. On their own k-mesh, these sums have 0.77 states per eV and atom at the Fermi level.", "The resistivity times λ is 38.4 × 10⁻¹⁶ Ω m² in the ab plane and 36.6 along c, with a harmonic mean of 37.8."]}, "run_times": {"this_property": ["r²SCAN single point with band energies, 5 runs (10 atoms, 5×5×5 k-mesh): from 13 s (bands at 40 k-points) to 46 s (bands at 90 k-points) on 16 vCPUs, summing to 2.6 min.", "BoltzTraP2, band interpolation and Boltzmann transport, 3 runs (10 atoms, 6 bands): from 3 s (40 irreducible k-points) to 3 s (294 irreducible k-points) on 4 vCPUs (AMD EPYC), summing to 9 s.", "Together these used 42 vCPU-minutes."]}}